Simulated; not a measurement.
{"formula": "Sr2Cu2O5", "space_group": "Pbam", "property": "dilute substitutional solute", "of": {"solute": "Co"}, "method": {"name": "r²SCAN supercell, relaxed in a fixed cell and corrected for its strain", "program": "dft", "known_error": "In pure non-magnetic metals, plain r²SCAN missed 22 measured heats of solution by 0.13 eV on average and up to 0.5, 32 changes of volume by 0.6 Å³ and up to 3.8, with transition metals' the worst, and 18 bindings with a vacancy by 0.07 eV and up to 0.2, and all three heats at saturation were 0.3 to 0.7 eV too high; no compound was checked."}, "notes": ["One atom of Co took the place of one of Cu or O or Sr in a supercell of 108 atoms that repeats every 11.0 Å, and the atoms were relaxed in the fixed cell. Each of five unlike sites was calculated.", "An element's sites are numbered in the order in which the structure lists them."], "caution": "The crystal's structure or ground state is in some doubt; see the notes after the results.", "structure": {"cell": {"a": 5.481, "b": 10.898, "c": 3.695}, "sites": [["Sr", "4g", 0.2168, 0.1348, 0], ["Cu", "4h", 0.2436, 0.3783, 0.5], ["O", "2b", 0, 0, 0.5], ["O", "4g", 0.2022, 0.4027, 0], ["O", "4h", 0.0105, 0.732, 0.5]], "relaxed_in": "r²SCAN", "starting_structure": "a calculated one from the Materials Project"}, "values": {"replaces": "Cu", "heat_of_solution_from_its_element_eV": -2.86, "chemical_potential_of_the_replaced_atom_for_that_heat_from_its_element_eV": -0.94, "heat_of_solution_at_saturation_eV": -0.24, "change_of_volume_Å3_per_solute_atom": 1.8, "solute_moment_μB": 2.3}, "ground_state": {"method": "r²SCAN", "program": "dft", "energy_above_hull_meV_per_atom": 55, "magnetic_order": "none"}, "notes_on_the_results": {"notes": ["Its heat of solution on Cu is −2.86 eV, counted from ferromagnetic fcc Co (space group Fm-3m, lower in r²SCAN than its usual form), so dissolving it gives off heat. By these energies the host lies above a mixture of other phases, and so can't grow in equilibrium. The conditions that those would set stand in for its growth, and of them the one that needs the least of its gas is taken, with a chemical potential, counted from the element at 0 K, of −0.94 eV for Cu, in equilibrium with solid SrCu₂O₄ (structure by analogy), solid Sr₄Cu₂O₇ from the Materials Project and solid Sr₂CuO₃ from the Materials Project. Those conditions are richer in its gas than 1 bar at 1000 K, so that limit isn't kept here. The heat would be −0.51 eV on O2, −0.50 eV on Sr, 1.17 eV on O3 and 1.77 eV on O1. At saturation the heat on Cu is −0.24 eV, with chemical potentials, counted from the elements at 0 K, of −2.61 eV for Co and −0.94 eV for Cu, in equilibrium with solid SrCu₂O₄ (structure by analogy), solid Sr₄Cu₂O₇ from the Materials Project, solid Sr₆Co₅O₁₅ from the Materials Project and solid Sr₂CuO₃ from the Materials Project. That heat depends on how stable solid SrCu₂O₄ really is, for which only a predicted structure was used. With little or no cost even then, it may dissolve far beyond the dilute limit, or form a compound that isn't listed. The host lies 55 meV per atom above its competing phases of other formulas, and is taken as level with them for the chemical potentials, which is a convention: setting them by the host and some of those phases could move a heat by many times that much. r²SCAN puts the magnetic metal Co too low in energy beside many of its compounds, so a heat that is counted from it may be some tenths of an eV too high, above all where the solute loses its moment.", "With the Co on Cu, relaxing moves the nearest atoms: 5 O by 0.07 Å inwards on average. The Co ends 0.13 Å off the site, and as nearest neighbours has 5 O at 1.78 to 1.87 Å. By the cell's stress and the host's bulk modulus, each atom of Co would swell the crystal by 1.8 Å³, or 14% of a mean atom's volume. The Co has a moment of 2.28 μB. A real solute's may fluctuate or be screened, which this calculation can't show, and its size and heat depend on it. The cell has a net moment of 3.68 μB, along the solute's. The host's largest moments, up to 0.21 μB, are on 1 O at 2.1 Å and 1 Cu at 3.9 Å from the solute's site.", "On O2 the Co would change the volume by +18.3 Å³, ends 0.92 Å off the site, has a moment of 2.28 μB, and has 3 O at 1.79 to 1.82 Å. On Sr it would change the volume by −2.7 Å³, ends 0.50 Å off the site, has a moment of 1.00 μB, and has 5 O at 1.84 to 1.94 Å. On O3 it would change the volume by +26.7 Å³, has a moment of 2.29 μB, and has 3 O at 1.78 to 1.81 Å and 2 Cu at 2.28 to 2.41 Å. On O1 it would change the volume by +36.0 Å³, has a moment of 1.53 μB, and has 4 O at 1.78 to 1.85 Å and 2 Cu at 2.43 Å.", "No site between the atoms was calculated. Each cell was relaxed again after the Co had been pushed 0.3 Å off its place, so that no symmetry could hold it. That lowered the cell's energy by 0.10 eV for the lone Co on O1, and the results above are for that form. A lower form may still have been missed. Zero-point motion and the entropy of vibrations are left out.", "The remaining notes are on the crystal's structure and ground state.", "Learned potentials relaxed some other structures of this formula and put them higher, and DFT didn't calculate them, so one may still be lower.", "By the formula's charges, there are holes on its Cu or its anions, which r²SCAN may spread too far. So the real crystal may have moments or a gap, as most other salts with such holes do in our calculations."]}, "run_times": {"this_property": ["Choice of a supercell: 2 s on 16 vCPUs (AMD EPYC).", "r²SCAN single point (18 atoms, 864 k-points): 19 s on 16 vCPUs (AMD EPYC).", "r²SCAN single point, 9 runs: from 19 s (18 atoms, 864 k-points) to 12 min (108 atoms, 144 k-points, spin-polarised) on 16 vCPUs (AMD EPYC), summing to 44 min.", "r²SCAN single point, 5 runs (108 atoms, 144 k-points, spin-polarised): 7.3 to 12 min each on 32 vCPUs (AMD EPYC), summing to 50 min.", "r²SCAN relaxation in a fixed cell, 21 runs (108 atoms, 3×3×3 k-mesh): from 86 s (5 steps) to 16 min (spin-polarised, 8 steps) on 16 vCPUs (AMD EPYC), summing to 2.1 h.", "Together these used 73 vCPU-hours.", "Its runs, timed or not, include those on the perfect crystal, but not any shared ones behind its elements' energies and its competing phases."]}}